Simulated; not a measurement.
{"formula": "Eu2Co(BO3)2", "space_group": "C2/m", "property": "relaxed structure and formation energy", "method": {"name": "r²SCAN+U (U = 2.3 eV on Co)", "program": "dft", "known_error": "On oxides and halides with a U in our tests, it missed measured formation enthalpies by 0.03 eV per atom and volumes by 1% on average. Its competing phases and elements may have used any of our builds. Put on one zero, their energies agreed within 0.13 meV per atom in nine of ten, but about one magnetic run in fifty ended in another state."}, "notes": ["The hull is built from a list of measured and predicted phases of these elements, in the same method. Most of those were relaxed by a learned potential and then loosely by DFT, which in a few left the potential's cell as it was.", "The energies of the metals with a U, and of O₂, F₂ and Cl₂, each have a shift that is fitted to measured formation enthalpies.", "The states at the Fermi level are averaged over about 0.1 eV.", "A label such as O1 counts that element's sites, in the structure's order.", "Our list of phases has no other structure of this formula, so none was compared.", "r²SCAN can make the volume of a compound of divalent Eu 5% too small.", "r²SCAN+U can choose the wrong magnetic order, or give one to a crystal that really has none."], "caution": "Some of these results are doubtful; see the notes after them.", "values": {"formation_energy_eV_per_atom": -2.749, "energy_above_hull_meV_per_atom": 82, "band_gap_eV": 0.0, "states_at_fermi_level_per_eV_per_atom": 0.35, "unenhanced_sommerfeld_coefficient_mJ_per_K2_per_mol_of_atoms": 0.83, "density_g_per_cm3": 6.41, "volume_Å3_per_atom": 11.31, "magnetic_order": "ferrimagnetic", "kind_of_order_is_decided_in_this_method": false, "net_moment_μB_per_formula_unit": 11.0, "dimensions_of_bonding": 3, "is_polar": false, "nearest_neighbours_Å": {"B–O": 1.37, "Co–O": 2.11, "Eu–O": 2.55}, "neighbours": {"Eu": "9 O at 2.55 to 2.69 Å", "Co": "6 O (4 at 2.11 and 2 at 2.28 Å) [CoO₆ octahedron, angles 80 to 100°]", "B": "3 O (1 at 1.37 and 2 at 1.39 Å)", "O1": "1 B at 1.37 Å, 1 Co at 2.28 Å (B–O–Co 178°) and 3 Eu (1 at 2.57 and 2 at 2.69 Å)", "O2": "1 B at 1.39 Å, 1 Co at 2.11 Å (B–O–Co 122°) and 3 Eu (1 at 2.55, 1 at 2.60 and 1 at 2.66 Å)"}, "shortest_distances_of_other_pairs_Å": {"Eu–B": 2.96, "Eu–Co": 3.19, "Eu–Eu": 3.37}, "lowest_mixture_of_other_formulas": [{"formula": "Eu12O3(BO3)8", "space_group": "P-62m", "share_of_atoms": 0.712, "formation_energy_eV_per_atom": -3.227, "structure_is_by_analogy": true}, {"formula": "Co4B6O13", "space_group": "I-43m", "share_of_atoms": 0.232, "formation_energy_eV_per_atom": -2.239, "structure_is_from": "the Materials Project"}, {"formula": "Co", "share_of_atoms": 0.045}, {"formula": "CoO", "space_group": "P6_3mc", "share_of_atoms": 0.01, "formation_energy_eV_per_atom": -1.233, "structure_is_from": "the Materials Project"}], "energy_above_that_mixture_meV_per_atom": 82}, "structure": {"cell": {"a": 9.073, "b": 5.098, "c": 6.072, "beta": 117.66}, "sites": [["Eu", "4i", 0.2059, 0, 0.6934], ["Co", "2a", 0, 0, 0], ["B", "4i", 0.4506, 0, 0.2442], ["O", "4i", 0.2819, 0, 0.1566], ["O", "8j", 0.039, 0.2675, 0.2877]], "relaxed_in": "r²SCAN+U (U = 2.3 eV on Co)", "before_relaxation": {"source": "a calculated one from the Open Quantum Materials Database", "space_group": "C2/m", "cell": {"a": 8.727, "b": 5.051, "c": 5.863, "beta": 117.99}, "sites": [["Eu", "4i", 0.2048, 0, 0.684], ["Co", "2a", 0, 0, 0], ["B", "4i", 0.4451, 0, 0.2451], ["O", "4i", 0.2697, 0, 0.1523], ["O", "8j", 0.0377, 0.2664, 0.2898]]}}, "notes_on_the_results": {"notes": ["DFT reaches this structure both by itself and after a learned potential has taken the relaxation's first steps. No distortion of lower symmetry was looked for, except any that an order of spins or orbitals brings, so the crystal may be unstable against one.", "Through its 9 O, Eu shares faces with 1 Eu and 1 Co, edges with 4 Eu, 3 Co and 3 B, and corners with 6 Eu and 3 B. Through its 6 O, Co shares faces with 2 Eu, edges with 6 Eu, and corners with 6 B. Through its 3 O, B shares edges with 3 Eu, and corners with 3 Eu and 3 Co.", "The formation energy is relative to distorted bcc Eu (antiferromagnetic in r²SCAN), Co's fitted energy, α-rhombohedral B and O₂'s fitted energy.", "The CoO in the mixture lies 4 meV per atom below its usual form, which is in space group Fm-3m (COD 1533087).", "The lowest calculated mixture of competing phases rests on the fitted energy of Co, with which that metal's compounds are usually off by 0.1 eV for each of its atoms, and seldom by over 0.3. Alloys and other metal-rich compounds of Co are left out in r²SCAN+U, and one of them might lower the mixture.", "Going by its formulas, the lowest mixture of competing phases holds more trivalent Eu than the crystal does. r²SCAN binds that ion too weakly, and so puts the crystal too low against that mixture.", "The magnetic order is undecided, since the lowest states are too close to rank with confidence.", "Occupations of the d shells' natural orbitals, out of 1 for each spin, with U = 2.3 eV on Co: Co, majority 1.00, 0.99 × 4 and minority 0.99 × 2, 0.37, 0.09, 0.06.", "The electrons with a U may settle in several states, and this is the lowest that a search found in this cell.", "Any gap is under 0.05 eV. Its Fermi level lies about 0.2 eV below a gap of about 1.0 eV, with 1 hole between them for every 11 atoms. r²SCAN puts europium's filled 4f states too high, which often closes a gap, and then makes its magnetic order unreliable. In that functional the crystal's electrons nearly fill whole bands, so the real one may well be a semiconductor."]}, "run_times": {"relaxation_and_ground_state": ["The learned potential PET-OMat, first guess at the structure, which DFT may not use (11 atoms): 13 s on 4 vCPUs (Intel Xeon).", "r²SCAN+U single point, 7 runs (11 atoms, spin-polarised): from 6 s (45 k-points, light settings) to 15 s (84 k-points) on 4 vCPUs (AMD EPYC), summing to 70 s.", "r²SCAN+U single point, 20 runs (spin-polarised): from 6 s (22 atoms, 120 k-points, light settings) to 75 s (22 atoms, 400 k-points) on 16 vCPUs, summing to 6.5 min.", "r²SCAN+U search for the lowest filling of the orbitals, 3 runs (11 atoms, 3×3×3 k-mesh, spin-polarised, light settings): 12 to 42 s each on 4 vCPUs (AMD EPYC), summing to 85 s.", "r²SCAN+U relaxation, 3 runs (spin-polarised): from 17 s (11 atoms, 320 k-points, 6 steps) to 50 s (22 atoms, 90 k-points, 6 steps) on 16 vCPUs, summing to 94 s.", "r²SCAN+U relaxation (11 atoms, 135 k-points, spin-polarised, 8 steps): 41 s on 16 vCPUs (AMD EPYC).", "r²SCAN+U single point with band energies, 2 runs (11 atoms, 800 k-points, spin-polarised): 12 s (bands at 10 k-points) and 23 s (bands at 482 k-points) on 16 vCPUs (AMD EPYC).", "Together these used 2.7 vCPU-hours."]}}